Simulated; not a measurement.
{"formula": "ZrNiAuIn", "space_group": "F-43m", "property": "Mössbauer parameters", "of": {"nucleus": "197Au"}, "method": {"name": "r²SCAN", "program": "dft", "known_error": "In our tests on ten salts, and no alloy, its splittings missed the measured ones by 0.4 mm/s on average, and by as much where they were small."}, "notes": ["The parameters are for atoms at rest. They are calculated with harder PAW data than usual. Velocities are for the γ ray of 77.3 keV.", "The line was fitted to shifts from −1.47 to +2.45 mm/s, so one outside that range may be further off.", "The values leave out spin–orbit coupling."], "values": {"sites": {"Au": {"isomer_shift_mm_per_s": null, "quadrupole_splitting_mm_per_s": 0}}}, "structure": {"cell": {"a": 6.545}, "sites": [["Zr", "4a", 0, 0, 0], ["Ni", "4c", 0.25, 0.25, 0.25], ["Au", "4d", 0.75, 0.75, 0.75], ["In", "4b", 0.5, 0.5, 0.5]], "relaxed_in": "r²SCAN", "starting_structure": "a calculated one from the Alexandria database"}, "ground_state": {"method": "r²SCAN", "program": "dft", "energy_above_hull_meV_per_atom": 102, "magnetic_order": "none"}, "notes_on_the_results": {"notes": ["At Au the isomer shift comes out as +4.31 mm/s.", "By Löwdin's projections, Au's d orbitals hold 9.55 electrons. These counts move charge from anions to cations, so they compare only between sites with like neighbours, and to about 0.03 electron.", "The isomer shift is against a source in Pt, from the density at the nucleus by a straight line that is fitted to the measured shifts of 12 sites. It misses those by nearly a fifth of their range, so the shift isn't given as a value."]}, "run_times": {"this_property": ["r²SCAN single point with electric field gradients, 2 runs (4 atoms, 800 eV cutoff): 39 s (18×18×18 k-mesh) and 1.7 min (24×24×24 k-mesh) on 4 vCPUs (AMD EPYC).", "r²SCAN single point (4 atoms, 15×15×15 k-mesh): 20 s on 4 vCPUs (AMD EPYC).", "Together these used 11 vCPU-minutes."]}}